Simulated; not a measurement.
{"material": "amorphous B₀.₈Hf₀.₂O₁.₆ on monolayer MoTe₂", "family": "amorphous insulators on monolayer channels", "design": {"channel": "MoTe2", "host": "B", "guest": "Hf", "share": 0.2, "nitrogen": 0}, "what": "one periodic stack of amorphous B₀.₈Hf₀.₂O₁.₆ and monolayer MoTe₂, with two interfaces", "formula": "Hf13Mo12B52H8O108Te24", "method": "A stack is periodic, with one perfect trigonal prismatic sheet of 12 formula units between the two faces of a film of the insulator. The film was melted and quenched alone by the learned potential PET-MAD, with every mass set to 25 u, and four hydrogens on each face, which extra anions balance (two H₂O in an oxide). Restraints kept it within 21 Å, the anions apart, and each hydrogen on an anion near its face. That potential, with D3's dispersion, laid the sheet on the film and set the stack's height. Then r²SCAN+rVV10 relaxed its atoms for up to about eight steps at Γ, and r²SCAN at one other k-point lined up the sheet and the film's middle by the potentials at their atoms. The insulator's edges are medians over 6 cells of the glass alone, which PET-MAD quenched and r²SCAN relaxed. They are from PBE0 with 1/ε∞ of exact exchange, in one snapshot of PET-MAD's zero-point and 300 K vibrations. The sheet is cut from the 2H crystal, as r²SCAN+rVV10 relaxes that. Its edges are the free sheet's in HSE06, each moved as spin–orbit coupling moves r²SCAN's. The code is our DFT code, but for the crystal, the spin–orbit shifts and the glass's ε∞, which are VASP's.", "check_against_measurements": {"summary": "This method failed its check, against 20 barriers for holes by photoemission on MoS₂ and WS₂ of one or more layers. A change of insulator was 1.31 eV off (root mean square), where 0.5 was allowed and predicting no change gives 1.28. The values were 1.0 eV off, and the worst, one each of TiO₂ and ZnO, 2.5 eV. Three changes of channel on silica were 0.95 eV off, against 0.57. Six conduction edges by internal photoemission were from 0.4 eV too low to 1.4 eV too high. These figures are from before hydrogen was tethered to the anions in the melt. The channel's gap, which the barrier for electrons subtracts, is unchecked, as are the density, the permittivity and the bonds.", "properties": {}}, "caveats": ["The barriers rest on the dipoles of the film's faces, which the potential and the assumed amount of hydrogen set, and the standard errors leave that out. The potential feels no long-range field, and nothing keeps a film unpolarised. So a stack's barriers are for the film's middle, between faces whose own can differ by 2 eV. An insulator that is grown on a sheet may meet it quite differently, and its screening of the sheet's gap isn't included.", "A stack has a gap if r²SCAN gives it over 0.3 eV at its one k-point. The others are averaged in, and the mean is unsound if they are the majority.", "By our own rule, a cell is partly crystallised if its cations' strongest Bragg peak is over half a perfect crystal's. Glassy ones have 0.15 to 0.4 of it, and some lie between.", "The hybrid's gaps of these glasses can miss those of real films by about 2 eV either way. Silica's is 9.9 eV against a measured 8.9 (Afanas'ev and Stesmans, 2000).", "The quick quench leaves defects in some films, such as molecules of water, or silicon with under four anions."], "this_stack": {"electron_barrier_ev": 2.927, "hole_barrier_ev": 4.74, "r2scan_gap_at_one_k_point_ev": 1.53}, "mean_of_all_stacks": {"electron_barrier_ev": 2.678, "hole_barrier_ev": 4.985, "percent_with_a_gap": 100.0}, "partly_crystallised": false, "strongest_bragg_peak_of_the_cations": 0.131, "closest_pair_across_without_hydrogen": {"atoms": "Te–O", "angstrom": 3.33}, "hydrogens_on_no_anion": 0, "oxygens_with_two_or_more_hydrogens": 0, "quench_ps": 14.1, "structure_from_learned_potential": {"lattice_angstrom": [[12.271, 0.0, 0.0], [-6.135, 10.627, 0.0], [0.0, 0.0, 27.309]], "sites_fractional": [["Mo", 0.1753, 0.6673, 0.056], ["Te", 0.8428, 0.335, 0.9902], ["Te", 0.8424, 0.3344, 0.1221], ["Mo", 0.3423, 0.0001, 0.0559], ["Te", 0.0085, 0.667, 0.9898], ["Te", 0.0093, 0.6675, 0.1221], ["Mo", 0.1758, 0.1673, 0.0559], ["Te", 0.8425, 0.8333, 0.9897], ["Te", 0.8422, 0.8332, 0.1216], ["Mo", 0.3423, 0.5016, 0.0555], ["Te", 0.0094, 0.1677, 0.9902], ["Te", 0.009, 0.1672, 0.1219], ["Mo", 0.5084, 0.8337, 0.0556], ["Te", 0.1749, 0.5004, 0.9901], ["Te", 0.1758, 0.5013, 0.1222], ["Mo", 0.5094, 0.3348, 0.0558], ["Te", 0.1755, 0.0003, 0.9901], ["Te", 0.176, 0.0004, 0.1214], ["Mo", 0.6751, 0.6675, 0.0556], ["Te", 0.3423, 0.334, 0.99], ["Te", 0.3423, 0.335, 0.1211], ["Mo", 0.8433, 0.0005, 0.0558], ["Te", 0.5091, 0.6675, 0.9893], ["Te", 0.5084, 0.6676, 0.1215], ["Mo", 0.6763, 0.1682, 0.0559], ["Te", 0.3416, 0.8333, 0.9898], ["Te", 0.3422, 0.8337, 0.1218], ["Mo", 0.8423, 0.5013, 0.0562], ["Te", 0.5089, 0.1674, 0.9901], ["Te", 0.509, 0.1673, 0.1216], ["Mo", 0.0091, 0.8335, 0.0558], ["Te", 0.6758, 0.5014, 0.99], ["Te", 0.6754, 0.5015, 0.1216], ["Mo", 0.009, 0.3346, 0.0563], ["Te", 0.677, 0.0002, 0.9906], ["Te", 0.6757, 0.0006, 0.1208], ["B", 0.8385, 0.9006, 0.4833], ["O", 0.688, 0.1843, 0.3082], ["B", 0.1807, 0.5973, 0.2633], ["O", 0.7951, 0.3719, 0.6951], ["O", 0.6037, 0.3128, 0.3342], ["O", 0.7763, 0.3948, 0.5433], ["O", 0.3179, 0.3532, 0.7192], ["O", 0.1143, 0.9888, 0.2444], ["B", 0.2198, 0.5052, 0.3848], ["Hf", 0.7592, 0.4851, 0.4662], ["B", 0.0963, 0.0802, 0.2628], ["O", 0.6715, 0.812, 0.6636], ["O", 0.5822, 0.0379, 0.8821], ["B", 0.6744, 0.8092, 0.6121], ["O", 0.0412, 0.6975, 0.4028], ["O", 0.2522, 0.1358, 0.7104], ["B", 0.7712, 0.0605, 0.4666], ["O", 0.34, 0.5489, 0.7951], ["O", 0.0415, 0.3054, 0.4969], ["O", 0.3737, 0.2522, 0.238], ["O", 0.2317, 0.9648, 0.3997], ["B", 0.2467, 0.1272, 0.8171], ["Hf", 0.2158, 0.3908, 0.4828], ["O", 0.7814, 0.0372, 0.2437], ["O", 0.4679, 0.3621, 0.4278], ["O", 0.3865, 0.1684, 0.4721], ["O", 0.9752, 0.1016, 0.6097], ["O", 0.5022, 0.0127, 0.7051], ["O", 0.5103, 0.6509, 0.7141], ["O", 0.9855, 0.1503, 0.3962], ["O", 0.1774, 0.3881, 0.8436], ["O", 0.6235, 0.6331, 0.8637], ["B", 0.2086, 0.8123, 0.6447], ["B", 0.4915, 0.2833, 0.4556], ["B", 0.9824, 0.6034, 0.5373], ["B", 0.6809, 0.6733, 0.5015], ["O", 0.9786, 0.6455, 0.5831], ["O", 0.6406, 0.5152, 0.7223], ["O", 0.2964, 0.4901, 0.5471], ["B", 0.3228, 0.2649, 0.2804], ["O", 0.4082, 0.7977, 0.3362], ["B", 0.6922, 0.1028, 0.8574], ["B", 0.0542, 0.9689, 0.5068], ["O", 0.0419, 0.5322, 0.5295], ["O", 0.9085, 0.2579, 0.586], ["O", 0.755, 0.0036, 0.7427], ["O", 0.2485, 0.2494, 0.493], ["B", 0.0308, 0.3755, 0.2864], ["O", 0.5505, 0.219, 0.7296], ["O", 0.9024, 0.9567, 0.7071], ["O", 0.7378, 0.4391, 0.8723], ["O", 0.6089, 0.3097, 0.4655], ["Hf", 0.3039, 0.943, 0.4731], ["O", 0.2166, 0.3937, 0.4049], ["O", 0.7299, 0.5333, 0.3996], ["O", 0.7703, 0.0742, 0.4167], ["Hf", 0.5318, 0.4102, 0.3609], ["B", 0.0719, 0.9092, 0.829], ["B", 0.3005, 0.4754, 0.8344], ["B", 0.3584, 0.9541, 0.5849], ["O", 0.9328, 0.625, 0.4966], ["B", 0.5677, 0.1192, 0.7322], ["Hf", 0.3669, 0.926, 0.3579], ["O", 0.2999, 0.2316, 0.7883], ["O", 0.3802, 0.3498, 0.3163], ["B", 0.8842, 0.3151, 0.8468], ["O", 0.1937, 0.1827, 0.2875], ["O", 0.9692, 0.1642, 0.7283], ["O", 0.891, 0.4199, 0.4532], ["O", 0.3848, 0.9891, 0.5381], ["O", 0.2434, 0.168, 0.3911], ["B", 0.727, 0.6192, 0.7442], ["B", 0.6255, 0.7298, 0.7006], ["B", 0.0143, 0.6178, 0.6276], ["B", 0.9414, 0.1791, 0.5975], ["B", 0.9096, 0.4062, 0.6775], ["O", 0.7168, 0.4648, 0.6204], ["O", 0.7855, 0.8608, 0.5901], ["O", 0.8432, 0.1399, 0.3369], ["O", 0.8401, 0.7418, 0.3642], ["O", 0.2938, 0.8763, 0.6811], ["O", 0.2642, 0.2105, 0.6271], ["O", 0.618, 0.8233, 0.2395], ["O", 0.3076, 0.1276, 0.8597], ["B", 0.8664, 0.1217, 0.3843], ["O", 0.8321, 0.8736, 0.2491], ["B", 0.7062, 0.7854, 0.2425], ["O", 0.1151, 0.883, 0.8707], ["B", 0.654, 0.9489, 0.241], ["B", 0.346, 0.673, 0.3287], ["O", 0.2896, 0.6184, 0.2847], ["B", 0.3857, 0.3066, 0.6222], ["B", 0.5301, 0.7383, 0.5406], ["B", 0.2169, 0.1161, 0.6617], ["O", 0.9256, 0.4411, 0.8467], ["O", 0.1619, 0.6951, 0.2496], ["O", 0.3113, 0.4976, 0.6347], ["O", 0.4378, 0.7608, 0.5263], ["O", 0.1, 0.3651, 0.7611], ["B", 0.8578, 0.5017, 0.8553], ["O", 0.4751, 0.0914, 0.3298], ["Hf", 0.2571, 0.658, 0.5336], ["O", 0.8085, 0.6215, 0.7771], ["B", 0.8673, 0.9987, 0.2509], ["B", 0.2708, 0.1572, 0.4835], ["B", 0.2502, 0.5693, 0.6421], ["B", 0.1873, 0.0433, 0.3827], ["Hf", 0.3343, 0.519, 0.724], ["B", 0.7486, 0.4334, 0.5821], ["O", 0.3875, 0.4868, 0.8706], ["O", 0.2246, 0.6225, 0.6051], ["O", 0.9648, 0.4957, 0.6417], ["O", 0.3335, 0.5887, 0.3652], ["O", 0.9008, 0.3183, 0.2871], ["B", 0.7102, 0.0541, 0.7766], ["O", 0.1816, 0.0282, 0.4898], ["O", 0.4414, 0.0172, 0.6227], ["O", 0.5774, 0.6854, 0.5099], ["O", 0.2011, 0.7586, 0.4884], ["O", 0.5604, 0.7559, 0.5899], ["B", 0.0059, 0.2889, 0.7267], ["O", 0.9686, 0.9762, 0.4779], ["O", 0.9707, 0.3413, 0.6919], ["O", 0.0297, 0.9105, 0.5501], ["Hf", 0.966, 0.9252, 0.6137], ["B", 0.59, 0.1975, 0.3252], ["O", 0.7644, 0.9533, 0.4851], ["O", 0.4037, 0.4013, 0.5897], ["O", 0.2206, 0.5585, 0.4713], ["O", 0.004, 0.7329, 0.2857], ["O", 0.6544, 0.1222, 0.7654], ["O", 0.9637, 0.8196, 0.8066], ["Hf", 0.0205, 0.8016, 0.3543], ["O", 0.7729, 0.1496, 0.496], ["B", 0.8732, 0.0423, 0.7267], ["O", 0.9602, 0.274, 0.8284], ["O", 0.1188, 0.5207, 0.3863], ["Hf", 0.896, 0.3215, 0.5136], ["B", 0.0808, 0.3448, 0.8107], ["O", 0.1326, 0.025, 0.8065], ["B", 0.812, 0.2162, 0.3117], ["O", 0.2322, 0.579, 0.6905], ["O", 0.7671, 0.2313, 0.8654], ["B", 0.29, 0.2402, 0.738], ["Hf", 0.0666, 0.5854, 0.4457], ["O", 0.5662, 0.9841, 0.2389], ["O", 0.6741, 0.5602, 0.5035], ["O", 0.0939, 0.7148, 0.6572], ["O", 0.7929, 0.7749, 0.4862], ["O", 0.1291, 0.0009, 0.6479], ["B", 0.8467, 0.8297, 0.6996], ["O", 0.0981, 0.3367, 0.3127], ["O", 0.6726, 0.6631, 0.2372], ["Hf", 0.6303, 0.3696, 0.6874], ["B", 0.3374, 0.462, 0.5896], ["O", 0.9186, 0.629, 0.8477], ["Hf", 0.1402, 0.2383, 0.3595], ["O", 0.2441, 0.8467, 0.5961], ["O", 0.9892, 0.0875, 0.2597], ["O", 0.4186, 0.9382, 0.4267], ["B", 0.8967, 0.6926, 0.8119], ["O", 0.7267, 0.0399, 0.8252], ["B", 0.1237, 0.7546, 0.2821], ["O", 0.6254, 0.5912, 0.3445], ["O", 0.2022, 0.8356, 0.3182], ["B", 0.5097, 0.5641, 0.8662], ["O", 0.0791, 0.9884, 0.3551], ["O", 0.0843, 0.4781, 0.2551], ["O", 0.7339, 0.7383, 0.7292], ["O", 0.4811, 0.3058, 0.6453], ["B", 0.736, 0.6299, 0.3691], ["B", 0.412, 0.9711, 0.6697], ["O", 0.8873, 0.784, 0.6652], ["H", 0.6006, 0.0702, 0.2497], ["H", 0.462, 0.3121, 0.235], ["H", 0.0366, 0.9115, 0.2378], ["H", 0.5826, 0.6109, 0.2393], ["H", 0.567, 0.0903, 0.9042], ["H", 0.1941, 0.9553, 0.8804], ["H", 0.3883, 0.2029, 0.8623], ["H", 0.711, 0.3507, 0.8758]]}, "structure_after_r2scan": {"lattice_angstrom": [[12.271, 0.0, 0.0], [-6.135, 10.627, 0.0], [0.0, 0.0, 27.309]], "sites_fractional": [["Mo", 0.2157, 0.7104, 0.0583], ["Te", 0.883, 0.3761, 0.9921], ["Te", 0.883, 0.3757, 0.1249], ["Mo", 0.3836, 0.0412, 0.0584], ["Te", 0.0487, 0.7086, 0.9921], ["Te", 0.0492, 0.7087, 0.1248], ["Mo", 0.2168, 0.2109, 0.0583], ["Te", 0.8826, 0.8756, 0.9919], ["Te", 0.8823, 0.8758, 0.1244], ["Mo", 0.3827, 0.5417, 0.0573], ["Te", 0.0497, 0.209, 0.9922], ["Te", 0.0495, 0.2091, 0.1245], ["Mo", 0.5471, 0.8751, 0.0578], ["Te", 0.2147, 0.5424, 0.9924], ["Te", 0.2163, 0.5425, 0.1234], ["Mo", 0.5482, 0.3761, 0.0584], ["Te", 0.2156, 0.0417, 0.9937], ["Te", 0.2163, 0.0423, 0.1235], ["Mo", 0.7159, 0.711, 0.0583], ["Te", 0.3828, 0.3753, 0.9916], ["Te", 0.3829, 0.3775, 0.1243], ["Mo", 0.884, 0.0422, 0.0582], ["Te", 0.5491, 0.7094, 0.9917], ["Te", 0.5473, 0.7087, 0.1233], ["Mo", 0.7174, 0.2108, 0.0583], ["Te", 0.381, 0.8748, 0.9918], ["Te", 0.3821, 0.8752, 0.1248], ["Mo", 0.8838, 0.542, 0.0585], ["Te", 0.5495, 0.21, 0.9932], ["Te", 0.5497, 0.2094, 0.1242], ["Mo", 0.0472, 0.8736, 0.0584], ["Te", 0.7164, 0.5442, 0.9933], ["Te", 0.7165, 0.5429, 0.1237], ["Mo", 0.0478, 0.3746, 0.0583], ["Te", 0.7167, 0.0428, 0.9926], ["Te", 0.7157, 0.0419, 0.1234], ["B", 0.8375, 0.8856, 0.4849], ["O", 0.6925, 0.2168, 0.2876], ["B", 0.2042, 0.5844, 0.2608], ["O", 0.8213, 0.4273, 0.7006], ["O", 0.5716, 0.2913, 0.3281], ["O", 0.777, 0.378, 0.5355], ["O", 0.281, 0.3532, 0.7193], ["O", 0.0946, 0.9546, 0.2442], ["B", 0.2317, 0.4946, 0.3839], ["Hf", 0.7583, 0.4687, 0.4599], ["B", 0.0742, 0.0394, 0.2672], ["O", 0.6557, 0.8129, 0.6689], ["O", 0.5324, 0.0482, 0.882], ["B", 0.6717, 0.8235, 0.6175], ["O", 0.0331, 0.672, 0.3961], ["O", 0.2453, 0.1437, 0.7183], ["B", 0.767, 0.0373, 0.461], ["O", 0.2962, 0.5447, 0.7929], ["O", 0.045, 0.2916, 0.494], ["O", 0.3636, 0.2177, 0.243], ["O", 0.2536, 0.9632, 0.398], ["B", 0.219, 0.146, 0.8237], ["Hf", 0.2195, 0.3765, 0.4814], ["O", 0.7562, 0.9906, 0.2628], ["O", 0.457, 0.3422, 0.4262], ["O", 0.3842, 0.1517, 0.471], ["O", 0.9919, 0.1194, 0.6134], ["O", 0.5053, 0.9961, 0.7029], ["O", 0.5038, 0.647, 0.7202], ["O", 0.97, 0.1483, 0.383], ["O", 0.1333, 0.3916, 0.8442], ["O", 0.5773, 0.608, 0.8435], ["B", 0.2067, 0.822, 0.6403], ["B", 0.4867, 0.2659, 0.453], ["B", 0.9843, 0.5932, 0.5306], ["B", 0.6852, 0.6566, 0.5048], ["O", 0.982, 0.6431, 0.5748], ["O", 0.6401, 0.5146, 0.7279], ["O", 0.2868, 0.4814, 0.5462], ["B", 0.3032, 0.2317, 0.2816], ["O", 0.4083, 0.776, 0.3336], ["B", 0.6443, 0.1056, 0.8585], ["B", 0.0541, 0.9635, 0.5094], ["O", 0.0451, 0.5227, 0.524], ["O", 0.9049, 0.2533, 0.5816], ["O", 0.7766, 0.9949, 0.7654], ["O", 0.2481, 0.2334, 0.4935], ["B", 0.0362, 0.3627, 0.2771], ["O", 0.573, 0.2119, 0.7159], ["O", 0.8954, 0.9539, 0.7075], ["O", 0.7156, 0.4527, 0.8783], ["O", 0.6057, 0.2936, 0.4609], ["Hf", 0.3141, 0.9334, 0.4686], ["O", 0.2174, 0.3786, 0.4039], ["O", 0.7157, 0.5106, 0.3945], ["O", 0.7611, 0.0416, 0.4112], ["Hf", 0.5098, 0.3922, 0.3584], ["B", 0.0551, 0.9241, 0.8358], ["B", 0.2564, 0.4742, 0.8336], ["B", 0.3655, 0.9528, 0.5815], ["O", 0.9325, 0.6096, 0.4892], ["B", 0.586, 0.1103, 0.7233], ["Hf", 0.3765, 0.9116, 0.3546], ["O", 0.2678, 0.2487, 0.7933], ["O", 0.3496, 0.3212, 0.3174], ["B", 0.8439, 0.3146, 0.8476], ["O", 0.1749, 0.1469, 0.288], ["O", 0.9432, 0.1604, 0.7193], ["O", 0.8937, 0.4051, 0.4473], ["O", 0.3969, 0.9777, 0.5342], ["O", 0.2148, 0.1368, 0.3908], ["B", 0.7223, 0.62, 0.75], ["B", 0.6174, 0.7287, 0.7052], ["B", 0.0166, 0.6248, 0.6209], ["B", 0.9468, 0.1852, 0.598], ["B", 0.9177, 0.4294, 0.6767], ["O", 0.7016, 0.4184, 0.6151], ["O", 0.7875, 0.8869, 0.5993], ["O", 0.8082, 0.1723, 0.3436], ["O", 0.83, 0.7072, 0.3513], ["O", 0.2944, 0.8742, 0.6773], ["O", 0.2699, 0.2021, 0.6323], ["O", 0.5929, 0.78, 0.2487], ["O", 0.2809, 0.1516, 0.8663], ["B", 0.8489, 0.1229, 0.3787], ["O", 0.8064, 0.8263, 0.2555], ["B", 0.6798, 0.7404, 0.2477], ["O", 0.1007, 0.9007, 0.8771], ["B", 0.6306, 0.9055, 0.2526], ["B", 0.3578, 0.6517, 0.327], ["O", 0.3039, 0.5867, 0.2841], ["B", 0.3815, 0.3127, 0.6289], ["B", 0.5373, 0.7326, 0.5427], ["B", 0.2153, 0.1156, 0.6694], ["O", 0.8946, 0.4423, 0.8495], ["O", 0.2085, 0.6959, 0.2494], ["O", 0.309, 0.5061, 0.6334], ["O", 0.4443, 0.745, 0.5216], ["O", 0.0567, 0.3539, 0.762], ["B", 0.8354, 0.5097, 0.8614], ["O", 0.4982, 0.0732, 0.3266], ["Hf", 0.2625, 0.6484, 0.5277], ["O", 0.8044, 0.6286, 0.7834], ["B", 0.8412, 0.9497, 0.2639], ["B", 0.2678, 0.1391, 0.4836], ["B", 0.2524, 0.5829, 0.6387], ["B", 0.181, 0.0156, 0.3818], ["Hf", 0.3222, 0.5273, 0.7236], ["B", 0.7392, 0.3988, 0.5758], ["O", 0.3468, 0.4866, 0.8682], ["O", 0.2336, 0.6382, 0.6003], ["O", 0.9718, 0.5046, 0.6365], ["O", 0.3487, 0.5724, 0.3655], ["O", 0.9069, 0.2983, 0.2715], ["B", 0.7109, 0.0507, 0.7827], ["O", 0.1789, 0.0113, 0.4908], ["O", 0.452, 0.006, 0.6195], ["O", 0.5846, 0.6655, 0.5206], ["O", 0.2052, 0.7467, 0.4823], ["O", 0.5636, 0.7686, 0.5911], ["B", 0.9793, 0.2847, 0.7234], ["O", 0.9667, 0.9643, 0.479], ["O", 0.9572, 0.3434, 0.6865], ["O", 0.0296, 0.9226, 0.5557], ["Hf", 0.9668, 0.9361, 0.6197], ["B", 0.5885, 0.1924, 0.3153], ["O", 0.7578, 0.9317, 0.4827], ["O", 0.3866, 0.3914, 0.5911], ["O", 0.2237, 0.5429, 0.4668], ["O", 0.0211, 0.6975, 0.2767], ["O", 0.6821, 0.1219, 0.7529], ["O", 0.9511, 0.8291, 0.8129], ["Hf", 0.0098, 0.762, 0.3432], ["O", 0.778, 0.1346, 0.4885], ["B", 0.8702, 0.038, 0.7318], ["O", 0.9148, 0.2682, 0.8283], ["O", 0.1339, 0.5156, 0.3817], ["Hf", 0.8973, 0.3052, 0.5072], ["B", 0.0362, 0.3403, 0.8114], ["O", 0.1072, 0.0405, 0.8133], ["B", 0.8065, 0.2277, 0.3009], ["O", 0.2304, 0.5941, 0.6866], ["O", 0.7231, 0.2348, 0.8637], ["B", 0.2645, 0.2484, 0.7426], ["Hf", 0.0701, 0.5705, 0.4403], ["O", 0.5477, 0.9453, 0.2452], ["O", 0.6767, 0.5425, 0.4999], ["O", 0.0893, 0.7251, 0.6506], ["O", 0.797, 0.7615, 0.4918], ["O", 0.1246, 0.9996, 0.6569], ["B", 0.8397, 0.8256, 0.7019], ["O", 0.0985, 0.3214, 0.3053], ["O", 0.645, 0.6198, 0.2368], ["Hf", 0.6407, 0.3795, 0.6883], ["B", 0.328, 0.4589, 0.5899], ["O", 0.9035, 0.639, 0.8567], ["Hf", 0.1371, 0.2299, 0.3555], ["O", 0.2417, 0.8652, 0.593], ["O", 0.9634, 0.0379, 0.2737], ["O", 0.4251, 0.9174, 0.4238], ["B", 0.8876, 0.7023, 0.8194], ["O", 0.6753, 0.0331, 0.8303], ["B", 0.1466, 0.7391, 0.278], ["O", 0.6062, 0.5734, 0.3435], ["O", 0.2086, 0.8243, 0.3163], ["B", 0.4672, 0.5519, 0.856], ["O", 0.0743, 0.9428, 0.3553], ["O", 0.0962, 0.474, 0.2511], ["O", 0.7282, 0.7374, 0.7314], ["O", 0.4806, 0.3419, 0.6571], ["B", 0.7215, 0.6051, 0.3628], ["B", 0.4169, 0.961, 0.6666], ["O", 0.878, 0.7808, 0.6663], ["H", 0.586, 0.0353, 0.2495], ["H", 0.4515, 0.2799, 0.2408], ["H", 0.0196, 0.8803, 0.2327], ["H", 0.555, 0.5722, 0.2321], ["H", 0.521, 0.1028, 0.9044], ["H", 0.1743, 0.9753, 0.8893], ["H", 0.3579, 0.2302, 0.8706], ["H", 0.6828, 0.3629, 0.881]]}, "definitions": "The barrier for holes is the channel's valence edge less the insulator's, and that for electrons is the insulator's conduction edge less the channel's. By our own rule, the glass's valence edge passes over one filled level for every 20 anions, which in oxides usually puts it 0.2 to 0.7 eV under the highest, and with nitrogen can put it further. Its conduction edge passes over up to as many empty levels that are spread over fewer than ten atoms.", "run_times": ["r²SCAN and HSE06 on the channel in our DFT code, 2 runs (3 to 12 atoms): 17 to 235 s each on 16 vCPUs (AMD EPYC, Intel Xeon).", "melt, quench and vibrations of the glass with PET-MAD, 6 runs (117 atoms): 2,475 to 3,810 s each on 4 vCPUs (AMD EPYC).", "r²SCAN relaxation of the glass in our DFT code, 6 runs (117 atoms): 193 to 796 s each on 16 vCPUs (AMD EPYC).", "levels of the glass in our DFT code, once with HSE06 and twice with dielectric-dependent PBE0, 6 runs (117 atoms): 282 to 565 s each on 16 vCPUs (AMD EPYC, Intel Xeon).", "melt and quench of the film with PET-MAD, 16 runs (181 atoms): 1,785 to 5,230 s each on 4 vCPUs (AMD EPYC, Intel Xeon).", "relaxation of the sheet on the film with PET-MAD and D3, 16 runs (217 atoms): 656 to 1,534 s each on 4 vCPUs (AMD EPYC).", "r²SCAN+rVV10 relaxation of the stack in our DFT code, 16 runs (217 atoms): 129 to 228 s each on 16 vCPUs (AMD EPYC, Intel Xeon)."]}